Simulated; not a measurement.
{"formula": "Cs2SrH2F2", "space_group": "I4/mmm", "property": "band gap", "method": {"name": "HSE06, without phonons or spin–orbit coupling, but for the values that name the coupling", "program": "dft"}, "notes": ["Coordinates of k are in the reciprocal axes of the conventional cell."], "values": {"band_gap_eV": 4.65, "gap_type": "indirect", "valence_top_at": "zone-boundary point k = (0.5, 0.5, 0)", "conduction_bottom_at": "zone-boundary point k = (0, 0, 1)", "least_direct_gap_eV": 4.8, "least_direct_gap_at": "zone-boundary point k = (0.5, 0.5, 0)", "band_gap_with_spin_orbit_eV": 4.65}, "structure": {"cell": {"a": 4.691, "c": 15.056}, "sites": [["Cs", "4e", 0, 0, 0.3479], ["Sr", "2a", 0, 0, 0], ["H", "4c", 0, 0.5, 0], ["F", "4e", 0, 0, 0.1583]], "relaxed_in": "r²SCAN+rVV10", "starting_structure": "a calculated one from the Alexandria database"}, "ground_state": {"method": "r²SCAN+rVV10", "program": "dft", "energy_above_hull_meV_per_atom": 66, "band_gap_eV": 3.91, "magnetic_order": "none"}, "notes_on_the_results": {"notes": ["Spin–orbit coupling doesn't change the gap in r²SCAN on this structure, and so is taken not to change HSE06's."], "on_the_method": {"known_error": "In our tests on ten ionic halides to which it gave 4 to 6 eV, HSE06 was 1.1 to 2.6 eV narrower than the measured band gap."}}, "run_times": {"this_property": ["HSE06 single point with band energies (7 atoms, 32 k-points, bands at 3 k-points): 9 s on 16 vCPUs (Intel Xeon).", "r²SCAN single point, 2 runs (7 atoms): 7 s (75 k-points) and 8 s (243 k-points) on 4 vCPUs (Intel Xeon).", "r²SCAN single point with band energies, 2 runs (7 atoms, 75 k-points): 7 s (bands at 15 k-points) and 12 s (bands at 56 k-points) on 4 vCPUs (Intel Xeon).", "r²SCAN+SOC single point with band energies (7 atoms, 75 k-points, with a search for the band edges over many further k-points): 12 s on 16 vCPUs (Intel Xeon).", "Together these used 7.9 vCPU-minutes.", "Of these, the runs added for a study of the band edges with spin–orbit coupling (methods run: r²SCAN, r²SCAN+SOC) used 5.5 vCPU-minutes.", "A calculation may also rest on runs that weren't added for it."]}}